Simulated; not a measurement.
{"formula": "WFe2", "space_group": "Fd-3m", "property": "electric field gradients and quadrupole couplings", "method": {"name": "r²SCAN", "program": "dft", "known_error": "In our tests on 74 crystals, none a known magnet or with a U, 83 quadrupole couplings lay typically 10% from the measured ones, but small ones can be far off, and in four salts with nearly degenerate d orbitals Fe's Mössbauer splittings were mostly 1.6 to 3 times too large."}, "notes": ["The gradients are for atoms at rest. Vzz is the tensor's principal value of largest size.", "Spin–orbit coupling is left out, which can move the gradients at and beside W. In our tests it moved some heavy elements' by next to nothing, and Bi's in Bi₂Se₃ by over half.", "The gradients are those of the magnetic state, whose order, uneven filling of the orbitals or slight distortion can give a site a gradient or an asymmetry that the structure's symmetry forbids. Where it makes a site's atoms differ, the largest is given.", "The remaining notes are on the crystal's structure and ground state.", "r²SCAN puts the magnetic metals Cr, Fe and Co too low in energy beside many of their compounds, so one that has been made can seem unstable, most of all where that element is among its competing phases.", "r²SCAN can give a metal moments that are too large, or that the real one lacks, and can choose the wrong order."], "caution": "The crystal's structure or ground state is in some doubt; see the notes after the results.", "structure": {"origin_choice": 2, "cell": {"a": 6.75}, "sites": [["W", "8a", 0.125, 0.125, 0.125], ["Fe", "16d", 0.5, 0.5, 0.5]], "relaxed_in": "r²SCAN", "starting_structure": "a calculated one from the Open Quantum Materials Database"}, "values": {"sites": {"W": {"Vzz_1e21_V_per_m2": 0.0}, "Fe": {"Vzz_1e21_V_per_m2": -3.8, "asymmetry": 0.0, "Vzz_axis": "along ⟨111⟩"}}}, "ground_state": {"method": "r²SCAN", "program": "dft", "energy_above_hull_meV_per_atom": 141, "magnetic_order": "ferromagnetic"}, "notes_on_the_results": {"notes": ["Among the atoms of Fe, Vzz lies along 4 different directions.", "By Löwdin's projections, Fe's d orbitals hold 6.74 electrons, and dxy + dx²−y² − (dxz + dyz)/2 − dz² is −0.09, with z along the axis of Vzz. These counts move charge from anions to cations, so they compare only between sites with like neighbours, and to about 0.03 electron. A positive imbalance makes Vzz more positive, but uneven p orbitals, which aren't counted, often outweigh it.", "The remaining notes are on the crystal's structure and ground state.", "Another structure of this formula, one from the Materials Project in space group P6_3/mmc, lies 9 meV per atom below the crystal."]}, "run_times": {"this_property": ["r²SCAN single point with electric field gradients, 2 runs (6 atoms, spin-polarised): 48 s (13×13×13 k-mesh) and 77 s (17×17×17 k-mesh) on 4 vCPUs (Intel Xeon).", "r²SCAN single point (6 atoms, 12×12×12 k-mesh, spin-polarised): 36 s on 4 vCPUs (AMD EPYC).", "Together these used 11 vCPU-minutes."]}}